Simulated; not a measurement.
{"formula": "BaMg4Zn4", "space_group": "P4_2/nmc", "property": "relaxed structure and formation energy", "method": {"name": "r²SCAN", "program": "dft", "known_error": "On alloys and other crystals with few anions or none in our tests, it missed measured formation enthalpies by 0.05 eV per atom and volumes by 1.5% on average. Its competing phases and elements may have used any of our builds. Put on one zero, their energies agreed within 0.13 meV per atom in nine of ten, but about one magnetic run in fifty ended in another state."}, "notes": ["A learned potential took the relaxation's first steps, and DFT finished it. No distortion of lower symmetry was looked for, except any that an order of spins or orbitals brings, so the crystal may be unstable against one.", "The hull is built from a list of measured and predicted phases of these elements, in the same method. Most of those were relaxed by a learned potential and then loosely by DFT, which in a few left the potential's cell as it was.", "The states at the Fermi level are averaged over about 0.1 eV.", "The formation energy is relative to bcc Ba, hcp Mg and hcp Zn.", "Our list of phases has no other structure of this formula, so none was compared."], "structure": {"origin_choice": 2, "cell": {"a": 6.661, "c": 9.291}, "sites": [["Ba", "2a", 0.75, 0.25, 0.75], ["Mg", "8g", 0.25, -0.0007, 0.6305], ["Zn", "8g", 0.25, 0.0679, 0.9239]], "relaxed_in": "r²SCAN", "before_relaxation": {"source": "a calculated one from the Alexandria database", "space_group": "P4_2/nmc", "origin_choice": 2, "cell": {"a": 6.704, "c": 9.38}, "sites": [["Ba", "2a", 0.75, 0.25, 0.75], ["Mg", "8g", 0.25, 0.0019, 0.6328], ["Zn", "8g", 0.25, 0.0639, 0.9269]]}}, "values": {"formation_energy_eV_per_atom": -0.119, "energy_above_hull_meV_per_atom": 53, "cohesive_energy_eV_per_atom": 1.76, "band_gap_eV": 0.0, "states_at_fermi_level_per_eV_per_atom": 0.48, "unenhanced_sommerfeld_coefficient_mJ_per_K2_per_mol_of_atoms": 1.12, "density_g_per_cm3": 4.0, "volume_Å3_per_atom": 22.9, "magnetic_order": "none", "dimensions_of_bonding": 3, "is_polar": false, "nearest_neighbours_Å": {"Zn–Zn": 2.43, "Mg–Zn": 2.74, "Ba–Zn": 3.7}, "neighbours": {"Ba": "12 Zn (4 at 3.70 and 8 at 3.90 Å) and 12 Mg (8 at 3.89 and 4 at 3.91 Å)", "Mg": "5 Zn (2 at 2.74, 1 at 2.76 and 2 at 2.82 Å), 4 Mg (2 at 3.23, 1 at 3.32 and 1 at 3.34 Å) and 3 Ba (2 at 3.89 and 1 at 3.91 Å)", "Zn": "1 Zn at 2.43 Å, 5 Mg (2 at 2.74, 1 at 2.76 and 2 at 2.82 Å) and 3 Ba (1 at 3.70 and 2 at 3.90 Å) [2 more Zn at 3.73 Å]"}, "lowest_mixture_of_other_formulas": [{"formula": "BaMg9Zn2", "space_group": "I4_1/amd", "share_of_atoms": 0.556, "formation_energy_eV_per_atom": -0.113, "structure_is_from": "Alexandria"}, {"formula": "BaZn5", "space_group": "Cmcm", "share_of_atoms": 0.347, "formation_energy_eV_per_atom": -0.26, "structure_is_from": "the Materials Project"}, {"formula": "BaMg4Zn9", "space_group": "I4/mcm", "share_of_atoms": 0.097, "formation_energy_eV_per_atom": -0.204, "structure_is_by_analogy": true}], "energy_above_that_mixture_meV_per_atom": 53}, "notes_on_the_results": {"notes": ["The relaxed crystal is itself among the listed phases, one from Alexandria.", "No lower state came from starting with parallel spins."]}, "run_times": {"relaxation_and_ground_state": ["The learned potential PET-MAD, first guess at the structure, which DFT may not use (18 atoms): 16 s on 4 vCPUs (AMD EPYC).", "r²SCAN single point, 2 runs (18 atoms): 21 s (96 k-points, light settings) and 42 s (36 k-points, spin-polarised) on 4 vCPUs (Intel Xeon).", "r²SCAN single point, 3 runs (18 atoms): from 7 s to 19 s (both of those: 96 k-points, spin-polarised, light settings) on 16 vCPUs, summing to 42 s.", "r²SCAN relaxation (18 atoms, 96 k-points, 5 steps): 7 s on 16 vCPUs (AMD EPYC).", "r²SCAN single point with band energies (18 atoms, 108 k-points, bands at 78 k-points): 10 s on 16 vCPUs (AMD EPYC).", "Together these used 21 vCPU-minutes."]}}